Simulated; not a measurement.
{"material": "amorphous Al₆₂Y₂₁Hf₁₇ oxide", "nominal_atomic_percent": {"Al": 23.98, "Hf": 6.58, "O": 61.32, "Y": 8.12}, "how_its_cells_were_made": "The learned potential PET-MAD-S 1.6 cooled 6 melts of about 100 atoms (starting temperature 3200 to 4000 K) at 70 to 87 K/ps, with its pressure corrected to DFT's, to 45% of their starting temperature, and then to 300 K in a few ps. VASP, in r²SCAN+rVV10 without spin, then relaxed each glass's atoms and volume at 0 K. Springs kept the hot anions from pairing. So fast a quench leaves more disorder than a real glass has, and the composition may really crystallise or unmix.", "cell": "Number 3 of 6. One cell's values scatter about the glass's.", "atoms_in_the_cell": {"Al": 24, "Hf": 7, "O": 62, "Y": 8}, "structure": {"method": "A learned potential's quench, last relaxed in r²SCAN+rVV10 by our DFT code.", "cubic_cell_side_angstrom": 10.546, "positions_angstrom": {"Al": [[7.87, 3.55, 1.97], [5.37, 3.15, 4.49], [1.49, 6.3, 1.0], [9.9, 6.81, 6.85], [6.27, 4.84, 10.4], [9.13, 10.19, 9.6], [1.37, 4.53, 8.89], [5.52, 2.18, 1.66], [3.14, 5.39, 5.3], [0.39, 4.47, 6.31], [0.15, 0.2, 4.53], [2.15, 8.51, 5.57], [10.08, 9.47, 7.12], [10.44, 2.62, 10.41], [6.29, 1.08, 6.57], [1.26, 8.73, 9.93], [5.04, 5.21, 2.78], [6.39, 10.01, 0.03], [9.58, 5.55, 2.69], [10.26, 2.01, 7.19], [3.67, 4.22, 10.49], [0.92, 0.53, 1.65], [8.43, 0.87, 1.3], [8.78, 8.36, 4.38]], "Hf": [[3.11, 1.35, 10.54], [4.12, 9.44, 8.03], [5.39, 7.99, 4.87], [8.33, 3.57, 5.35], [3.41, 0.65, 4.38], [7.76, 2.53, 9.06], [7.19, 8.54, 7.8]], "O": [[6.28, 3.95, 2.96], [3.36, 9.68, 6.17], [4.72, 9.64, 3.79], [8.51, 10.14, 7.82], [7.49, 4.54, 9.05], [5.45, 6.83, 3.2], [3.78, 4.67, 6.76], [9.07, 2.61, 0.9], [9.92, 0.01, 0.81], [0.38, 7.33, 0.08], [7.1, 8.51, 3.95], [6.58, 3.22, 0.49], [2.79, 7.36, 1.43], [9.07, 3.97, 3.41], [6.4, 4.14, 5.63], [1.62, 9.69, 4.33], [1.27, 2.04, 0.74], [0.7, 5.24, 2.18], [1.95, 10.04, 0.46], [7.34, 9.96, 1.71], [0.08, 9.44, 8.85], [2.72, 3.15, 9.36], [3.93, 2.88, 1.06], [4.71, 5.25, 1.09], [0.09, 0.45, 6.34], [0.61, 5.68, 7.69], [2.36, 5.44, 10.2], [7.92, 8.8, 9.98], [6.13, 9.84, 6.27], [1.49, 4.93, 5.03], [8.99, 8.29, 6.11], [1.06, 3.24, 7.51], [6.21, 2.05, 8.02], [6.51, 7.09, 6.2], [10.48, 4.28, 9.88], [4.04, 4.46, 4.05], [9.22, 7.16, 3.21], [8.35, 5.31, 1.42], [2.68, 0.67, 2.45], [5.17, 7.6, 8.16], [0.76, 8.12, 6.56], [7.38, 1.71, 5.28], [9.89, 1.62, 9.01], [9.17, 10.02, 4.1], [4.78, 1.76, 5.79], [3.38, 0.71, 8.64], [8.63, 7.03, 8.09], [6.68, 6.52, 10.46], [4.97, 1.76, 3.37], [3.33, 7.18, 5.19], [9.39, 5.36, 5.89], [2.83, 8.41, 9.15], [7.35, 1.8, 2.38], [5.86, 9.92, 8.85], [5.01, 0.66, 0.68], [10.32, 2.91, 5.44], [5.33, 8.63, 0.71], [7.69, 0.78, 10.19], [8.71, 2.91, 7.27], [0.23, 1.26, 3.14], [4.86, 4.8, 9.29], [2.3, 2.1, 5.08]], "Y": [[7.18, 7.72, 1.72], [1.04, 3.25, 3.57], [4.35, 7.0, 10.15], [3.24, 2.55, 7.21], [6.88, 0.15, 3.78], [5.87, 5.36, 7.39], [9.05, 6.08, 9.91], [3.64, 9.23, 1.9]]}}, "density": {"method": "The volume that VASP's r²SCAN+rVV10 gave after the learned potential's quench.", "known_error": "It was 4% from the measured density (root mean square) in 45 oxide glasses and dense films.", "g_per_cm3": 5.1}, "thermal_conductivity": {"method": "Calculated by the harmonic theory of Allen and Feldman, in r²SCAN+rVV10 without spin, by our plane-wave PAW DFT code. That relaxed the cell's atoms again at its volume, to 0.003 eV/Å, and found its force constants by perturbation theory, at 500 eV and Γ. They were interpolated to 4×4×4 wavevectors, with the long-ranged forces of the Born charges. A mode's diffusivity sums its couplings to the others by the heat flux, and we gave that sum's delta function a Gaussian's standard deviation of 1.3 meV, which is four spacings of the lower half of the modes. The modes have Bose–Einstein statistics, and the structure is frozen at every temperature. Anharmonicity, the long free paths of sound waves, any electrons' heat and a film's interfaces are left out.", "known_error": "It usually reads low, and it failed its check on films. For about 55 bulk oxide glasses at room temperature, it gave a median 0.8 of the measured value, and 0.65 to 1.1 for eight in ten. About a quarter of those were measured as diffusivities, which we multiplied by our own heat capacities. For 19 oxide and nitride films the median was 0.8 too, but that range was 0.5 to 1.6, and it predicted the changes between one laboratory's films no better than assuming none. In–Zn and In–Ga–Zn oxides read 0.45 to 0.75, and no oxide of Hf or Zr could be checked. Other temperatures are nearly unchecked, and the cold values can be much lower still, as Si₃N₄'s was at 100 K.", "at_300_k_w_per_m_k": 1.01, "along_x_y_and_z_at_300_k_w_per_m_k": [0.935, 1.1, 0.998], "by_temperature_w_per_m_k": {"100 K": 0.412, "150 K": 0.625, "200 K": 0.793, "250 K": 0.918, "300 K": 1.01, "400 K": 1.13, "500 K": 1.2, "600 K": 1.24}}, "dielectric_response": {"method": "Perturbation theory in r²SCAN+rVV10 by our DFT code, on a shifted 2×2×2 mesh, with the ions' part from the harmonic modes at Γ. One soft mode can dominate that part in a cell.", "known_error": "These weren't themselves checked against measurements. In 356 oxide cells both constants were a median 2% above those of a method in VASP, whose static constant erred by about 25% against measured oxides. That one was 1.6 to 1.8 times too high for five of nine films with much La or Zr, and only 0.4 to 0.6 of the four highest measured constants, those of Nb₂O₅, SrTa₂O₆, LaLuO₃ and a bismuth borate.", "electronic_dielectric_constant": 3.4, "static_dielectric_constant": 12.4, "mean_born_charges_e": {"Al": 2.84, "Hf": 4.59, "O": -2.09, "Y": 3.7}}, "run_times": ["r²SCAN+rVV10 relaxation, perturbation theory with a field and Allen–Feldman sums in our DFT code (101 atoms): 450 s on 16 vCPUs (AMD EPYC)."]}